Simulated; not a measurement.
{"formula": "Hf5O2N5", "space_group": "Cm", "property": "electric field gradients and quadrupole couplings", "method": {"name": "r²SCAN", "program": "dft", "known_error": "In our tests on 74 crystals, 83 quadrupole couplings of various elements lay typically 10% from the measured ones, and within 25% four times in five, though small ones can be far off."}, "notes": ["The gradients are for atoms at rest. Vzz is the tensor's principal value of largest size. A coupling is the size of eQVzz/h, for the isotope's tabulated quadrupole moment Q (Stone, IAEA, INDC(NDS)-0833, 2021). A site's number counts its element's sites in the structure's order.", "Spin–orbit coupling is left out, which can move the gradients at and beside Hf. In our tests it moved some heavy elements' by next to nothing, and Bi's in Bi₂Se₃ by over half."], "caution": "Some of these results are doubtful; see the notes after them.", "values": {"sites": {"Hf1": {"Vzz_1e21_V_per_m2": 19.9, "asymmetry": 0.12, "isotope": "177Hf", "quadrupole_coupling_size_MHz": 1626, "highest_NQR_line_MHz": 348}, "Hf2": {"Vzz_1e21_V_per_m2": -17.4, "asymmetry": 0.25, "isotope": "177Hf", "quadrupole_coupling_size_MHz": 1417, "highest_NQR_line_MHz": 302}, "Hf3": {"Vzz_1e21_V_per_m2": 5.18, "asymmetry": 0.61, "isotope": "177Hf", "quadrupole_coupling_size_MHz": 422, "highest_NQR_line_MHz": 87.0}, "Hf4": {"Vzz_1e21_V_per_m2": 31.8, "asymmetry": 0.51, "isotope": "177Hf", "quadrupole_coupling_size_MHz": 2587, "highest_NQR_line_MHz": 540}, "Hf5": {"Vzz_1e21_V_per_m2": -28.9, "asymmetry": 0.68, "isotope": "177Hf", "quadrupole_coupling_size_MHz": 2357, "highest_NQR_line_MHz": 480}, "O1": {"Vzz_1e21_V_per_m2": -2.05, "asymmetry": 0.3, "isotope": "17O", "quadrupole_coupling_size_MHz": 1.27, "highest_NQR_line_MHz": 0.375}, "O2": {"Vzz_1e21_V_per_m2": -3.34, "asymmetry": 0.18, "isotope": "17O", "quadrupole_coupling_size_MHz": 2.07, "highest_NQR_line_MHz": 0.616}, "N1": {"Vzz_1e21_V_per_m2": -2.32, "asymmetry": 0.22, "Vzz_axis": "at 16° to its shortest bond (to Hf)", "isotope": "14N", "quadrupole_coupling_size_MHz": 1.15, "highest_NQR_line_MHz": 0.922}, "N2": {"Vzz_1e21_V_per_m2": -0.96, "asymmetry": 0.19, "Vzz_axis": "at 78° to its shortest bond (to Hf)", "isotope": "14N", "quadrupole_coupling_size_MHz": 0.472, "highest_NQR_line_MHz": 0.377}, "N3": {"Vzz_1e21_V_per_m2": -0.17, "asymmetry": 0.31, "Vzz_axis": "at 74° to its shortest bond (to Hf)", "isotope": "14N", "quadrupole_coupling_size_MHz": 0.086, "highest_NQR_line_MHz": 0.071}, "N4": {"Vzz_1e21_V_per_m2": 2.46, "asymmetry": 0.05, "Vzz_axis": "at 84° to its shortest bond (to Hf)", "isotope": "14N", "quadrupole_coupling_size_MHz": 1.22, "highest_NQR_line_MHz": 0.925}, "N5": {"Vzz_1e21_V_per_m2": -1.44, "asymmetry": 0.07, "Vzz_axis": "at 16° to its shortest bond (to Hf)", "isotope": "14N", "quadrupole_coupling_size_MHz": 0.71, "highest_NQR_line_MHz": 0.545}}}, "structure": {"cell": {"a": 10.33, "b": 3.063, "c": 9.148, "beta": 105.95}, "sites": [["Hf", "2a", 0, 0, 0], ["Hf", "2a", 0.1002, 0, 0.4252], ["Hf", "2a", 0.221, 0, 0.8384], ["Hf", "2a", 0.4163, 0, 0.6198], ["Hf", "2a", 0.8092, 0, 0.2166], ["O", "2a", 0.1573, 0, 0.2137], ["O", "2a", 0.7633, 0, 0.471], ["N", "2a", 0.0651, 0, 0.635], ["N", "2a", 0.3779, 0, 0.0693], ["N", "2a", 0.4484, 0, 0.3655], ["N", "2a", 0.6211, 0, 0.9348], ["N", "2a", 0.8515, 0, 0.7751]], "relaxed_in": "r²SCAN", "starting_structure": "a calculated one from the Materials Project"}, "ground_state": {"method": "r²SCAN", "program": "dft", "energy_above_hull_meV_per_atom": 79, "magnetic_order": "none"}, "notes_on_the_results": {"notes": ["At N3, a coarser mesh of k-points changes the gradient by 8%.", "By Löwdin's projections, N1's p orbital along the axis of Vzz holds 1.48 electrons, and the two across it 1.40 each on average; N4's p orbital along the axis of Vzz holds 1.38 electrons, and the two across it 1.45 each on average; N5's p orbital along the axis of Vzz holds 1.48 electrons, and the two across it 1.41 each on average. These counts move charge from anions to cations, so they compare only between sites with like neighbours, and to about 0.03 electron. In our tests an imbalance of under 0.2 electron followed the gradient poorly.", "At Hf1, Hf2, Hf3, Hf4, Hf5, O1 and O2, a coarser mesh of k-points may change the gradient by up to a quarter, or by 0.04 × 10²¹ V/m² where it is small.", "The remaining notes are on the crystal's structure and ground state.", "Another structure of this formula, one from the Materials Project in space group C2/m, lies 19 meV per atom below the crystal."]}, "run_times": {"this_property": ["r²SCAN single point with electric field gradients, 2 runs (12 atoms): 25 s (750 k-points) and 48 s (1,536 k-points) on 16 vCPUs (AMD EPYC).", "r²SCAN single point (12 atoms, 750 k-points): 35 s on 16 vCPUs (AMD EPYC).", "Together these used 29 vCPU-minutes."]}}